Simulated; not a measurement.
{"formula": "MnTa4Se8", "space_group": "F-43m", "property": "refractive index and optical absorption", "method": {"name": "r²SCAN by independent particles, moved to HSE06's gap, without excitons, local fields, phonons or spin–orbit coupling", "program": "dft", "known_error": "We have no test on magnets, and in our tests on 54 other crystals with direct gaps over 1.2 eV, it missed the refractive index measured below the gap by 3% on average."}, "notes": ["In a magnet one shift for all transitions is crude, and those within an ion's own shell, which colour many such crystals, are missing. Its magnetic order, with its orbitals, has less symmetry than the given structure, and so adds to any difference between polarisations. Domains, or warmth, would average that part out.", "HSE06 can hold up moments and open a false gap in a compound that is really a metal, as many with one d electron or a mixed valence are.", "The onsets share the error of HSE06's gap. In our tests on 44 magnetic insulators of 3d metals, HSE06 missed the measured gap, mostly an edge of absorption, by 0.7 eV on average, and was usually too wide.", "The remaining notes are on the crystal's structure and ground state.", "r²SCAN can choose the wrong magnetic order, or give one to a crystal that really has none."], "caution": "Some of these results are doubtful; see the notes after them.", "structure": {"cell": {"a": 10.492}, "sites": [["Mn", "4a", 0, 0, 0], ["Ta", "16e", 0.3961, 0.3961, 0.3961], ["Se", "16e", 0.1368, 0.1368, 0.1368], ["Se", "16e", 0.634, 0.634, 0.634]], "relaxed_in": "r²SCAN", "starting_structure": "a calculated one from the Alexandria database"}, "values": {"refractive_index_at_long_wavelengths": 3.74, "electronic_permittivity": 14.0, "refractive_index_at_589_nm": 2.93, "abbe_number": null, "onset_of_direct_absorption_at_1_per_μm_eV": 0.87, "onset_above_band_gap_eV": 0.08, "onset_of_direct_absorption_at_10_per_μm_eV": 1.23, "direct_absorption_at_589_nm_per_μm": 18, "efficiency_of_an_ideal_solar_cell_0.5_μm_thick_by_direct_absorption_percent": 24.2}, "ground_state": {"method": "r²SCAN", "program": "dft", "energy_above_hull_meV_per_atom": 55, "magnetic_order": "antiferromagnetic", "kind_of_order_is_decided_in_this_method": false}, "notes_on_the_results": {"notes": ["Every transition is moved up by 0.32 eV, which makes the least direct gap 0.79 eV, as in HSE06. That is also its band gap.", "The transition across r²SCAN's least direct gap is weak: its Kane energy 2|p|²/m is 0.03 eV, as a mean over polarisations. Several states lie at each end, and the Kane energy is summed over those at one end. The first transition at that point whose mean Kane energy is 1 eV or more lies 1.66 eV higher.", "Up to 8 eV, the mean ε₂, smoothed by 0.1 eV, has peaks of 16 at 1.4 eV, 10 at 4.6 eV and 13 at 6.4 eV.", "Light of 589 nm lies above the direct gap, so the index there is the real part of a complex one, which we haven't tested and which can change fast with the wavelength. The mean index rises by 0.3797 from 656 to 486 nm, for an Abbe number of 5.1, which doesn't count, since the crystal absorbs at or near those wavelengths.", "Sunlight (AM1.5G) offers 55.4 mA/cm² above the band gap of 0.79 eV, of which a film 500 nm thick on a mirror, with no reflection at its front, absorbs 52.3. With only the radiative loss of a perfect absorber with that gap, a film's efficiency would be 24.2%.", "The order of its spins splits polarisations that the given structure makes alike, so the spread of the onsets is unsure, and the birefringence may owe something to that order.", "The remaining notes are on the crystal's structure and ground state.", "The crystal lies 55 meV per atom above another structure of this formula, one built by analogy with a form of MnNb₄Se₈, in space group P6_3/mmc.", "The magnetic order is undecided, since the lowest states are too close to rank with confidence. The spins lie 7.4 Å or more apart and hardly couple, so they would be paramagnetic at all but the lowest temperatures.", "Without a U, the gap in r²SCAN of a compound with moments on an open d shell can be several times too narrow."]}, "run_times": {"this_property": ["HSE06 single point with band energies, 2 runs (26 atoms, 18 k-points, bands at 5 k-points, spin-polarised): 1.7 to 2.0 min each on 32 vCPUs (Intel Xeon).", "PBEsol+U single point (26 atoms, 4 k-points, spin-polarised): 27 s on 4 vCPUs (Intel Xeon).", "PBEsol+U search for the lowest filling of the orbitals (26 atoms, 4 k-points, spin-polarised, light settings): 7.7 min on 4 vCPUs (Intel Xeon).", "PBEsol+U single point (26 atoms, 4 k-points, spin-polarised): 31 s on 4 vCPUs (Intel Xeon).", "r²SCAN single point with independent-particle optics (26 atoms, 64 k-points, 353 bands, k·p interpolation between the k-points, spin-polarised): 3.3 min on 16 vCPUs (Intel Xeon).", "r²SCAN single point with independent-particle optics (26 atoms, 64 k-points, 1 k-point for the optics, 82 empty bands, spin-polarised): 74 s on 16 vCPUs (Intel Xeon).", "Together these used 3.8 vCPU-hours."]}}